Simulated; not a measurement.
{"formula": "VW6Mo", "space_group": "Cmmm", "property": "Bader charges", "method": {"name": "r²SCAN, with Bader's analysis of the density", "program": "our DFT code", "known_error": "In our tests on over 100 crystals, our DFT code's and VASP's mean charges of an element differed by 0.01 e in the median, and by about 0.3 e at most, in perchlorates, where our DFT code's match a calculation with all the electrons."}, "notes": ["A Bader charge is not an oxidation state: in a salt it's usually smaller, and in an alloy it also counts how the atoms share the space.", "Our own script averages the atoms' charges, and gives any maximum of the density on a bond between two like atoms of a non-metal or metalloid to those atoms.", "Electrons between the atoms, as in an electride, count as an atom's unless the density has a maximum there.", "The values leave out spin–orbit coupling."], "structure": {"cell": {"a": 6.294, "b": 8.891, "c": 4.446}, "sites": [["V", "2a", 0, 0, 0], ["W", "4e", 0.25, 0.25, 0], ["W", "4h", 0.2476, 0, 0.5], ["W", "4j", 0, 0.2483, 0.5], ["Mo", "2b", 0.5, 0, 0]], "relaxed_in": "r²SCAN", "starting_structure": "a calculated one from the Alexandria database"}, "values": {"mean_charges_e": {"V": 0.88, "W": -0.16, "Mo": 0.08}, "mean_basin_volumes_Å3": {"V": 10.1, "W": 16.6, "Mo": 14.9}}, "ground_state": {"method": "r²SCAN", "program": "our DFT code", "energy_above_hull_meV_per_atom": 6, "magnetic_order": "none"}, "run_times": {"this_property": ["Our DFT code, r²SCAN single point with Bader charges (8 atoms, 672 k-points): 48 s on 4 vCPUs (AMD EPYC)."]}}